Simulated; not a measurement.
{"formula": "RbFeZrS3", "space_group": "Cmcm", "property": "magnetic ground state among collinear orders", "method": {"name": "r²SCAN", "program": "dft", "known_error": "On metals of V to Ni other than oxides and halides in our tests, it told rightly whether a magnet has a net moment or is an antiferromagnet in 82 of 96, made strong magnets' net moments 14% too large on average, and gave moments to 13 of 22 that have no magnetic order. Its competing phases and elements may have used any of our builds. Put on one zero, their energies agreed within 0.13 meV per atom in nine of ten, but about one magnetic run in fifty ended in another state."}, "notes": ["The moments are spins alone, and a site's is that within a sphere whose radius is about 0.4 of its atom's shortest bond.", "A label such as S1 counts that element's sites, in the structure's order.", "Without a U, r²SCAN can turn an insulating sulfide or selenide with moments into a metal, as r²SCAN did GaV₄S₈ in our tests, though most such metals had no gap in HSE06 either.", "r²SCAN can give a metal moments that are too large, or that the real one lacks, and can choose the wrong order."], "caution": "Some of these results are doubtful; see the notes after them.", "structure": {"cell": {"a": 3.77, "b": 14.923, "c": 9.809}, "sites": [["Rb", "4c", 0, 0.2574, 0.25], ["Fe", "4c", 0, 0.5306, 0.25], ["Zr", "4a", 0, 0, 0], ["S", "4c", 0, 0.9379, 0.25], ["S", "8f", 0, 0.3847, 0.5554]], "relaxed_in": "r²SCAN", "starting_structure": "a calculated one from the Alexandria database"}, "values": {"magnetic_order": "ferromagnetic", "kind_of_order_is_decided_in_this_method": false, "net_moment_μB_per_formula_unit": 3.0, "magnetisation_T": 0.25, "site_moments_μB": {"Fe": 2.87, "Zr": -0.18, "S1": 0.07, "S2": 0.04}, "spin_polarisation_at_fermi_level_percent": -100, "whole_band_gap_of_the_insulating_spin_eV": 1.11, "list_of_orders": [{"order": "parallel spins", "energy_meV_per_magnetic_atom": 0}, {"order": "spins opposed in none of the Fe–Fe pairs at 3.77 Å, none at 4.99 Å and all at 7.70 Å", "energy_meV_per_magnetic_atom": 0.2}, {"order": "spins opposed in half of the Fe–Fe pairs at 3.77 Å, none at 4.99 Å and 1/4 at 7.70 Å", "energy_meV_per_magnetic_atom": 14.5}, {"order": "spins opposed in all of the Fe–Fe pairs at 3.77 Å, none at 4.99 Å and half at 7.70 Å", "energy_meV_per_magnetic_atom": 31}]}, "ground_state": {"method": "r²SCAN", "program": "dft", "energy_above_hull_meV_per_atom": 0}, "notes_on_the_results": {"notes": ["By their coarse meshes of k-points, the list's energies can be several meV off.", "The polarisation is averaged over about 0.1 eV, and is negative since it favours the minority spin.", "The magnetic order is undecided, since the lowest states are too close to rank with confidence. One of them has opposed spins and no net moment, and the values are for another.", "No state is clearly lower than this one, of those found from 11 collinear starts. The list's distances and energies, per Fe, are from rougher runs with fewer k-points, on the structure relaxed from parallel spins. With the two compared states relaxed and with the full k-points, the best other state (spins opposed in half of the pairs at 3.77 Å, none at 4.99 Å and 1/4 at 7.70 Å) lies 0.1 meV per Fe lower. That is so slight that parallel spins are shown by convention. The gap depends on the order: in r²SCAN and on the same k-points, another state, with opposed spins and no net moment, has a gap of 0.27 eV. The list leaves out further states, from +33 up.", "It is a half-metal, with its gap in the majority spin."]}}